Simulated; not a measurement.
{"formula": "Cu2TiTe3", "space_group": "C2/m", "property": "Seebeck coefficient against doping and temperature", "of": {"carriers": "electrons"}, "method": {"name": "Boltzmann equation at a constant relaxation time, on r²SCAN's bands with spin–orbit coupling", "program": "The DFT code and BoltzTraP2 26.3.1", "known_error": "In our tests on six undoped semimetals at 300 K, it had the wrong sign in four, and missed the measured coefficients by 9 to 177 μV/K. In later tests with the DFT code on ScAs and WSi₂, whose bands overlap by over 1 eV, it had the right signs, and missed their small coefficients by up to 7 μV/K. In our tests on 18 doped crystals with gaps under 1 eV in r²SCAN, it missed 76 measured coefficients by 24 μV/K in the median, and nine in ten by under 100. Our checks add no k-points between the lines that a note describes, so a value can occasionally be off by several times what they show, above all where many bands cross near an edge, as in a supercell."}, "notes": ["Each mass is that of one parabolic band with as many electrons and the same conductivity or Seebeck coefficient. Those are of the electrons alone, and count the undoped crystal's own among them.", "The values without an axis are for grains of all orientations side by side. In so low a symmetry the axes are the conductivity's principal ones, which are found anew at each doping and temperature.", "While one sign of carrier conducts, the coefficient depends on how the relaxation time changes with energy, and not on its length. The second set of values has scattering in proportion to the density of states, which in doped crystals missed measurements by more, nearly always falling short, and sometimes had the wrong sign. Among undoped semimetals it had the measured sign in CoSi, NbP, NbAs, TaAs and ScAs, but on r²SCAN's bands not in Fe₂VAl.", "Doping only moves the Fermi level in the static crystal's bands, which is crude at 10²¹ per cm³. Phonon drag and polarons are left out, and whether the crystal can be so doped or so heated isn't calculated.", "The remaining notes are on the crystal's structure and ground state.", "r²SCAN puts Cu's and Ag's filled d levels too high, so such a compound's gap is typically 0.6 to 1.1 eV too narrow, and can close."], "caution": "Some of these results are doubtful; see the notes after them.", "values": {"net_doping_per_cm3": [1e+18, 1e+19, 1e+20, 1e+21], "seebeck_coefficient_microvolt_per_K": {"300 K": [21, -1, -122, -23], "600 K": [20, 14, -48, -55], "900 K": [31, 28, -2, -72]}, "seebeck_coefficient_with_scattering_by_density_of_states_microvolt_per_K": {"300 K": [73, 68, -26, 7], "600 K": [44, 43, 18, -3], "900 K": [37, 36, 29, 0]}, "seebeck_coefficient_by_axis_microvolt_per_K": {"best conducting": {"300 K": [20, 0, -118, -16], "600 K": [2, -4, -57, -41], "900 K": [12, 9, -16, -54]}, "second": {"300 K": [48, 1, -153, -27], "600 K": [77, 67, -50, -68], "900 K": [73, 69, 25, -94]}, "third": {"300 K": [-18, -12, -85, -58], "600 K": [32, 28, 5, -110], "900 K": [49, 47, 23, -118]}}, "conductivity_over_relaxation_time_1e18_per_ohm_m_s": {"300 K": [2.6, 2.6, 3.9, 23], "600 K": [6.4, 6.4, 6.7, 21], "900 K": [10, 10, 10, 18]}, "conductivity_over_relaxation_time_by_axis_1e18_per_ohm_m_s": {"best conducting": {"300 K": [6.0, 5.9, 8.6, 48], "600 K": [13, 13, 14, 42], "900 K": [20, 20, 20, 35]}, "second": {"300 K": [1.2, 1.2, 2.2, 14], "600 K": [3.8, 3.7, 3.7, 13], "900 K": [6.9, 6.8, 6.5, 12]}, "third": {"300 K": [0.77, 0.78, 0.94, 7.5], "600 K": [2.3, 2.3, 2.3, 7.7], "900 K": [4.5, 4.5, 4.4, 7.6]}}, "undoped_seebeck_coefficient_microvolt_per_K": {"300 K": 23, "600 K": 21, "900 K": 31}, "undoped_seebeck_coefficient_with_scattering_by_density_of_states_microvolt_per_K": {"300 K": 73, "600 K": 45, "900 K": 37}, "undoped_seebeck_coefficient_by_axis_microvolt_per_K": {"best conducting": {"300 K": 22, "600 K": 3, "900 K": 12}, "second": {"300 K": 53, "600 K": 78, "900 K": 73}, "third": {"300 K": -18, "600 K": 32, "900 K": 50}}, "undoped_conductivity_over_relaxation_time_1e18_per_ohm_m_s": {"300 K": 2.7, "600 K": 6.4, "900 K": 10}, "undoped_conductivity_over_relaxation_time_by_axis_1e18_per_ohm_m_s": {"best conducting": {"300 K": 6.0, "600 K": 13, "900 K": 20}, "second": {"300 K": 1.2, "600 K": 3.8, "900 K": 6.9}, "third": {"300 K": 0.77, "600 K": 2.3, "900 K": 4.5}}, "undoped_carriers_of_each_sign_per_cm3": {"300 K": 2.9e+19, "600 K": 8.5e+19, "900 K": 1.7e+20}, "fermi_level_above_the_conduction_band_bottom_eV": {"300 K": [-0.02, -0.02, 0.02, 0.2], "600 K": [-0.03, -0.03, 0.0, 0.19], "900 K": [-0.04, -0.04, -0.01, 0.15]}, "conductivity_mass_in_electron_masses": {"300 K": [0.88, 0.88, 0.88, 1.2], "600 K": [0.96, 0.96, 0.98, 1.4], "900 K": [1.2, 1.2, 1.2, 1.6]}, "seebeck_mass_in_electron_masses": {"300 K": [1.9, 1.9, 1.8, 0.75], "600 K": [1.5, 1.4, 1.4, 0.98], "900 K": [1.3, 1.3, 1.3, 1.1]}, "highest_power_factor_over_relaxation_time_1e10_W_per_m_K2_s": {"300 K": 8.7, "600 K": 11, "900 K": 9.6}, "doping_at_that_power_factor_per_cm3": {"300 K": 2e+20, "600 K": 4e+20, "900 K": 9e+20}, "seebeck_coefficient_at_that_power_factor_microvolt_per_K": {"300 K": -109, "600 K": -93, "900 K": -75}, "overlap_of_these_bands_eV": 0.01}, "structure": {"cell": {"a": 19.987, "b": 4.003, "c": 7.179, "beta": 97.69}, "sites": [["Cu", "4i", 0.0456, 0, 0.1521], ["Cu", "4i", 0.2852, 0, 0.575], ["Ti", "4i", 0.3537, 0, 0.9393], ["Te", "4i", 0.0859, 0, 0.8317], ["Te", "4i", 0.2481, 0, 0.2117], ["Te", "4i", 0.4158, 0, 0.6369]], "relaxed_in": "r²SCAN", "starting_structure": "a measured one from the Crystallography Open Database"}, "ground_state": {"method": "r²SCAN", "program": "dft", "energy_above_hull_meV_per_atom": 0, "magnetic_order": "none"}, "notes_on_the_results": {"notes": ["The undoped crystal's own electrons and holes change the coefficient by 10 μV/K or more up to 10²⁰ per cm³ at 300 K, up to 10²⁰ at 600 K and up to 10²¹ at 900 K, and the second set's often at heavier doping and lower temperature too. Those values, of which some even have their sign reversed, hang on the overlap, and on giving electrons and holes the same relaxation time. r²SCAN can close a real gap.", "The bands have next to no gap or overlap, against a gap or overlap of under 0.05 eV without spin–orbit coupling. A narrow gap or an overlap can change much with the method, and these results with it.", "Within 0.3 eV of their bottom, the conduction bands have minima at a point near k = (0.27, 0, 0.28) (2 valleys) and at a point near k = (1, 0.4, −0.5) (2 valleys, 0.24 eV higher). Here k is in the reciprocal axes of the conventional cell. Valleys with a barrier of under 15 meV between them count as one. Where two bands cross, the interpolation can make the crossing look like a valley.", "The sums count the calculated bands' states within 1.2 eV of the band edges, with BoltzTraP2's limit on the Fermi function's argument (fd._FD_XMAX) set to 60. For the second set, our script finds the mean squared velocity at each energy in bins of 0.005 meV, on up to eight randomly shifted k-meshes.", "BoltzTraP2 interpolated the bands from 1,327 k-points that symmetry leaves distinct, and misses further points near the edges by about 1 meV. The crystal's lattice planes lie up to 9.9 Å apart, so each k-point near a band edge was put on a line of 16 across the zone, at right angles to those planes. As a check, the sums were repeated with lines of half as many, and with a Fourier series that is smoother from one line to the next, and on a coarser mesh of the interpolated bands, each time with other random shifts. That changes the given tables of Seebeck coefficients and conductivities by 2% or less, with a coefficient's size taken as at least 86 μV/K and at most 500.", "If the real crystal has a gap, even HSE06 may leave it too narrow or closed, since the structure was relaxed without one, which can move the bonds that set it.", "The undoped values hang on the overlap, and the coefficient above all on the assumption that electrons and holes have the same relaxation time.", "The highest power factor is sought among the dopings of 10¹⁷ to 10²¹ per cm³ that give the coefficient the carriers' own sign, and leave the Fermi level within 0.5 eV of the overlap. At 600 and 900 K its coefficient is under 100 μV/K in size, so the carriers' own conduction of heat would leave a poor thermoelectric.", "The remaining notes are on the crystal's structure and ground state.", "Spin–orbit coupling takes the ground state's density of states at the Fermi level from 0.03 to 0.06 per eV per atom."]}, "run_times": {"this_property": ["r²SCAN+SOC single point with band energies, 4 runs (12 atoms, 200 k-points): from 60 s (bands at 46 k-points) to 2.0 min (bands at 126 k-points) on 16 vCPUs (AMD EPYC), summing to 5.4 min.", "r²SCAN+SOC single point with band energies, 6 runs (12 atoms, 200 k-points): from 2.2 min to 7.3 min (both of those: bands at 170 k-points) on 16 vCPUs (Intel Xeon), summing to 24 min.", "BoltzTraP2, band interpolation and Boltzmann transport, 4 runs (12 atoms, 12 bands): from 33 s to 66 s (both of those: 1,327 irreducible k-points) on 4 vCPUs (AMD EPYC), summing to 3.5 min.", "BoltzTraP2, band interpolation and search for valleys (12 atoms, 12 bands, 315 irreducible k-points): 15 s on 4 vCPUs (AMD EPYC).", "Together these used 8.1 vCPU-hours."]}}